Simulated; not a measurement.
{"formula": "Mn3Co4Si", "space_group": "I4/mmm", "property": "magnetic ground state among collinear orders", "method": {"name": "r²SCAN", "program": "dft", "known_error": "On metals of V to Ni other than oxides and halides in our tests, it told rightly whether a magnet has a net moment or is an antiferromagnet in 82 of 96, made strong magnets' net moments 14% too large on average, and gave moments to 13 of 22 that have no magnetic order. Its competing phases and elements may have used any of our builds. Put on one zero, their energies agreed within 0.13 meV per atom in nine of ten, but about one magnetic run in fifty ended in another state."}, "notes": ["The moments are spins alone, and a site's is that within a sphere whose radius is about 0.4 of its atom's shortest bond.", "A label such as Mn1 counts that element's sites, in the structure's order.", "The polarisation is averaged over about 0.1 eV.", "r²SCAN puts the magnetic metals Cr, Fe and Co too low in energy beside many of their compounds, so one that has been made can seem unstable, most of all where that element is among its competing phases.", "r²SCAN can give a metal moments that are too large, or that the real one lacks, and can choose the wrong order.", "r²SCAN's large moments on Mn made several metals' volumes over 5% too large in our tests."], "caution": "Some of these results are doubtful; see the notes after them.", "values": {"magnetic_order": "ferromagnetic", "kind_of_order_is_decided_in_this_method": true, "net_moment_μB_per_formula_unit": 13.0, "magnetisation_T": 1.69, "site_moments_μB": {"Mn1": 2.9, "Mn2": 3.12, "Co": 1.11, "Si": -0.09}, "spin_polarisation_at_fermi_level_percent": 99, "whole_band_gap_of_the_insulating_spin_eV": 1.11, "list_of_orders": [{"order": "parallel spins", "energy_meV_per_magnetic_atom": 0}, {"order": "spins opposed in all of the Co–Mn1 pairs at 2.42 Å, none of the Co–Mn2 pairs at 2.45 Å, none at 2.47 Å and all of the Mn1–Mn2 pairs at 2.84 Å", "energy_meV_per_magnetic_atom": 133}, {"order": "spins opposed in none of the Co–Mn1 pairs at 2.42 Å, none of the Co–Mn2 pairs at 2.45 Å, all at 2.47 Å and all of the Mn1–Mn2 pairs at 2.84 Å", "energy_meV_per_magnetic_atom": 134}]}, "structure": {"cell": {"a": 3.98, "c": 11.289}, "sites": [["Mn", "2a", 0, 0, 0], ["Mn", "4e", 0, 0, 0.2517], ["Co", "8g", 0, 0.5, 0.1223], ["Si", "2b", 0, 0, 0.5]], "relaxed_in": "r²SCAN", "starting_structure": "a calculated one from the Alexandria database"}, "ground_state": {"method": "r²SCAN", "program": "dft", "energy_above_hull_meV_per_atom": 40}, "notes_on_the_results": {"notes": ["By their coarse meshes of k-points, the list's energies can be several meV off.", "This is the lowest state found from 17 collinear starts. The list's distances and energies, per Mn or Co atom, are from rougher runs with fewer k-points, on the structure relaxed from parallel spins. With the two compared states relaxed and with the full k-points, the best other state (spins opposed in none of the Co–Mn1 pairs at 2.42 Å, all of Co–Mn2 at 2.45 Å, none at 2.47 Å and none of Mn1–Mn2 at 2.84 Å) lies 106 meV per Mn or Co atom higher. The list leaves out further states, from +143 up.", "The best other state, which lay at +143 meV per Mn or Co atom in the rougher runs, has relaxed into a structure that differs from the ground state's by a strain of up to 7.3% and shifts of up to 0.08 Å. A start with parallel spins that is relaxed from there reaches no clearly lower form.", "It is a half-metal, with its gap in the minority spin."]}}